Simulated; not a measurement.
{"formula": "C6H6BBrO2", "space_group": "P-1", "property": "refractive index and optical absorption", "method": {"name": "r²SCAN+rVV10 by independent particles, moved to HSE06's gap, without excitons, local fields, phonons or spin–orbit coupling", "program": "dft", "known_error": "In our tests on three crystals of molecules or rare-gas atoms the refractive index was 6 to 9% too high, partly because their relaxed cells are denser than the measured ones."}, "notes": ["Local fields, which are strong in a molecule or a molecular ion, would lower the index most along its bonds, and can halve the birefringence, though they hardly changed a carbonate's.", "The onsets rest on HSE06's gap, which is too narrow in such crystals, and leave out excitons, which lower a real edge and so take back much of that error, or reverse it. In our two tests, that gap lay 0.3 and 0.4 eV above the measured edge of absorption.", "Coordinates of k are in the reciprocal axes of the conventional cell.", "The remaining notes are on the crystal's structure and ground state.", "In a crystal of molecules, the gap in r²SCAN+rVV10 was typically 35 to 45% narrower than by G₀W₀ in our tests."], "values": {"refractive_index_at_long_wavelengths": 1.77, "electronic_permittivity": 3.14, "refractive_index_at_589_nm": 1.82, "refractive_index_at_589_nm_by_polarisation": {"at 47° from a": 1.55, "at 40° from c": 1.89, "at 45° from b": 1.99}, "birefringence_at_long_wavelengths": 0.396, "birefringence_at_589_nm": 0.441, "abbe_number": 24, "onset_of_direct_absorption_at_1_per_μm_eV": 4.62, "onset_above_band_gap_eV": 0.04, "onset_of_direct_absorption_at_10_per_μm_eV": 4.71, "direct_absorption_at_589_nm_per_μm": 0, "efficiency_of_an_ideal_solar_cell_0.5_μm_thick_by_direct_absorption_percent": 0.0}, "structure": {"cell": {"a": 4.863, "b": 6.94, "c": 10.387, "alpha": 96.93, "beta": 90.74, "gamma": 96.29}, "sites": [["C", "2i", 0.0171, 0.3959, 0.3017], ["C", "2i", 0.0375, 0.7355, 0.1758], ["C", "2i", 0.1582, 0.4228, 0.864], ["C", "2i", 0.1628, 0.5888, 0.8016], ["C", "2i", 0.2159, 0.5572, 0.3362], ["C", "2i", 0.2283, 0.724, 0.2744], ["H", "2i", 0.041, 0.8658, 0.1275], ["H", "2i", 0.2355, 0.0835, 0.4957], ["H", "2i", 0.3021, 0.4166, 0.9433], ["H", "2i", 0.3648, 0.5496, 0.4137], ["H", "2i", 0.3947, 0.8499, 0.6083], ["H", "2i", 0.3876, 0.844, 0.3023], ["B", "2i", 0.0158, 0.2206, 0.3834], ["O", "2i", 0.2168, 0.896, 0.59], ["O", "2i", 0.2604, 0.1855, 0.4371], ["Br", "2i", 0.4172, 0.8084, 0.8725]], "relaxed_in": "r²SCAN+rVV10", "starting_structure": "a measured one from the Crystallography Open Database"}, "ground_state": {"method": "r²SCAN+rVV10", "program": "dft", "energy_above_hull_meV_per_atom": 187, "magnetic_order": "none"}, "notes_on_the_results": {"notes": ["Every transition is moved up by 0.75 eV, which makes the least direct gap 4.59 eV, as in HSE06. That is also its band gap, to within 0.02 eV.", "The transition across r²SCAN+rVV10's least direct gap, at the zone-boundary point k = (0.5, −0.5, 0.5), is forbidden or nearly so: its Kane energy 2|p|²/m is under 0.01 eV. The first transition at that point whose mean Kane energy is 1 eV or more lies 0.07 eV higher.", "Some polarisation reaches 1 per μm at 4.60 eV, and at 4.85 eV all of them do, a spread of 0.25 eV. The first polarisation lies at 40° from a and the last at 11° from b, 88° apart.", "Up to 12 eV, the mean ε₂, smoothed by 0.1 eV, has 5 peaks, of which the lowest in energy and the most prominent are 1.8 at 4.9 eV, 6.7 at 5.6 eV, 1.8 at 8.1 eV and 2.8 at 10.0 eV.", "The remaining notes are on the crystal's structure and ground state.", "Its volume ends 7% smaller than in the measured structure from which it began. The calculation leaves out thermal and zero-point expansion."]}, "run_times": {"this_property": ["HSE06 single point with band energies (32 atoms, 18 k-points, bands at 8 k-points): 18 s on 16 vCPUs (AMD EPYC).", "r²SCAN+rVV10 single point with independent-particle optics (32 atoms, 60 k-points, 30-point k-mesh for the optics, 134 bands, k·p interpolation between the k-points): 22 s on 16 vCPUs (AMD EPYC).", "r²SCAN+rVV10 single point with independent-particle optics (32 atoms, 60 k-points, 1 k-point for the optics, 50 empty bands): 19 s on 16 vCPUs (AMD EPYC).", "Together these used 16 vCPU-minutes."]}}